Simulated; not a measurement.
{"formula": "Y5Sn3", "space_group": "P6_3/mcm", "property": "dilute substitutional solute", "of": {"solute": "Ta"}, "method": {"name": "r²SCAN supercell, relaxed in a fixed cell and corrected for its strain", "program": "dft", "known_error": "In pure non-magnetic metals, plain r²SCAN missed 22 measured heats of solution by 0.13 eV on average and up to 0.5, 32 changes of volume by 0.6 Å³ and up to 3.8, with transition metals' the worst, and 18 bindings with a vacancy by 0.07 eV and up to 0.2, and all three heats at saturation were 0.3 to 0.7 eV too high; no compound was checked; no magnet was checked in this functional."}, "notes": ["One atom of Ta took the place of one of Y or Sn in a ferromagnetic supercell of 48 atoms that repeats every 11.1 Å, and the atoms were relaxed in the fixed cell. Each of three unlike sites was calculated.", "An element's sites are numbered in the order in which the structure lists them.", "The values leave out spin–orbit coupling."], "caution": "Some of these results are doubtful; see the notes after them.", "values": {"replaces": "Y", "site": ["Y", "4d", "1/3", "2/3", 0], "heat_of_solution_from_its_element_eV": 1.56, "chemical_potential_of_the_replaced_atom_for_that_heat_from_its_element_eV": -0.72, "heat_of_solution_at_saturation_eV": 1.56, "change_of_volume_Å3_per_solute_atom": -18.8, "solute_moment_μB": 0.9}, "structure": {"cell": {"a": 8.956, "c": 6.595}, "sites": [["Y", "4d", "1/3", "2/3", 0], ["Y", "6g", 0.24, 0, 0.25], ["Sn", "6g", 0.6059, 0, 0.25]], "relaxed_in": "r²SCAN", "starting_structure": "a measured one from the Crystallography Open Database"}, "ground_state": {"method": "r²SCAN", "program": "dft", "energy_above_hull_meV_per_atom": 0, "magnetic_order": "ferromagnetic", "kind_of_order_is_decided_in_this_method": false}, "notes_on_the_results": {"notes": ["Its heat of solution on Y1 is 1.56 eV, counted from bcc Ta (space group Im-3m). That is for the growth of the host that favours the solute most, with a chemical potential, counted from the element at 0 K, of −0.72 eV for Y, in equilibrium with solid Y₄Sn₃ (structure by analogy). The heat would be 1.70 eV on Sn and 2.36 eV on Y2, in the growth that favours each. So those differences needn't be site preferences. The Ta prefers the site of Y1 to that of Sn by 1.34 eV where the host is grown poorest in Y, and the site of Sn to that of Y1 by 0.59 eV where it is poorest in Sn. None of the compounds of Ta that were calculated would form first in that growth, so the heat at saturation is the same. The higher the heat at saturation, the less dissolves.", "With the Ta on Y1, relaxing moves the nearest atoms: 6 Sn by 0.10 Å inwards; 8 Y by 0.08 Å inwards on average. The Ta stays on the site, and as nearest neighbours has 6 Sn at 3.11 Å and 8 Y at 3.14 to 3.79 Å. By the cell's stress and the host's bulk modulus, each atom of Ta would shrink the crystal by 18.8 Å³, or 66% of a mean atom's volume. For the fixed cell's strain, 0.04 eV has been taken off its energy there. For a large misfit, larger cells changed the heats by up to 0.2 eV in our three tests, and may change them by more. The Ta has a moment of 0.88 μB. A real solute's may fluctuate or be screened, which this calculation can't show, and its size and heat depend on it.", "On Sn the Ta would change the volume by −2.2 Å³, has next to no moment, and has 9 Y at 2.96 to 3.47 Å. On Y2 it would change the volume by −17.1 Å³, has a moment of 1.02 μB, and has 5 Sn at 2.97 to 3.49 Å.", "No site between the atoms was calculated. Each cell was relaxed again after the Ta had been pushed 0.3 Å off its place, so that no symmetry could hold it. That gained no more than 0.02 eV. A lower form may still have been missed. Zero-point motion and the entropy of vibrations are left out.", "The real host may have no moments, and any that they induce on the solute would then be false too.", "The remaining notes are on the crystal's structure and ground state.", "The magnetic order is undecided, since the lowest states are too close to rank with confidence. DFT often gives a metal weak moments that the real one lacks, so this one's may not be real."]}, "run_times": {"this_property": ["Choice of a supercell: 2 s on 16 vCPUs (AMD EPYC).", "r²SCAN single point, 2 runs (16 atoms, 324 k-points, spin-polarised): 3.0 to 7.2 min each on 4 vCPUs (Intel Xeon).", "r²SCAN single point, 13 runs (spin-polarised): from 45 s (16 atoms, 324 k-points) to 9.5 min (48 atoms, 108 k-points) on 16 vCPUs (AMD EPYC), summing to 49 min.", "r²SCAN relaxation in a fixed cell, 9 runs (48 atoms, 3×3×3 k-mesh, spin-polarised): from 3.2 min (5 steps) to 11 min (10 steps) on 16 vCPUs (AMD EPYC), summing to 53 min.", "Together these used 28 vCPU-hours.", "Its runs, timed or not, include those on the perfect crystal, but not any shared ones behind its elements' energies and its competing phases."]}}